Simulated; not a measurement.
{"material": "an amorphous solid of 25.7% As, 4.3% Ge, 11.4% Pb, 58.6% Se by atoms", "nominal_atomic_percent": {"As": 25.71, "Ge": 4.29, "Pb": 11.43, "Se": 58.57}, "how_its_cells_were_made": "The learned potential PET-MAD-S 1.6 cooled 6 melts of about 101 atoms (starting temperature 1100 to 1300 K) at 9 to 9.9 K/ps, under 1 GPa and with its pressure corrected to DFT's, to 45% of their starting temperature, and then to 300 K in a few ps. VASP, in r²SCAN+rVV10 without spin, then relaxed each glass's atoms and volume at 0 K. The melts were cooled under a load, which was chosen to bring six trial glasses near their measured densities. So fast a quench leaves more disorder than a real glass has, and the composition may really crystallise or unmix.", "cell": "Number 5 of 6. One cell's values scatter about the glass's.", "atoms_in_the_cell": {"As": 26, "Ge": 4, "Pb": 12, "Se": 60}, "structure": {"method": "A learned potential's quench, last relaxed in r²SCAN+rVV10 by our DFT code.", "cubic_cell_side_angstrom": 14.287, "positions_angstrom": {"As": [[1.2, 8.91, 13.25], [4.4, 1.71, 9.63], [7.62, 6.0, 0.79], [4.11, 1.0, 2.34], [2.07, 4.2, 6.56], [7.57, 0.9, 1.45], [1.47, 12.03, 11.51], [12.37, 6.07, 2.32], [6.74, 5.6, 12.74], [5.59, 2.68, 12.97], [7.84, 2.0, 9.13], [4.1, 8.64, 2.59], [1.82, 13.67, 4.51], [5.03, 10.68, 9.93], [10.39, 1.3, 14.1], [2.87, 8.02, 7.71], [10.79, 4.94, 14.07], [14.23, 13.15, 9.91], [9.77, 1.39, 7.68], [13.94, 8.09, 2.53], [8.25, 10.08, 7.32], [1.91, 6.63, 12.6], [11.9, 9.01, 9.18], [9.51, 7.43, 12.02], [2.8, 4.45, 0.9], [12.78, 14.03, 6.2]], "Ge": [[10.54, 0.17, 3.46], [1.01, 5.2, 4.54], [0.4, 4.85, 8.31], [10.72, 11.24, 13.33]], "Pb": [[3.75, 11.45, 0.26], [10.76, 6.54, 6.39], [10.27, 9.68, 2.46], [7.31, 7.68, 4.28], [10.09, 12.71, 9.83], [14.0, 11.47, 2.04], [13.53, 2.1, 2.78], [7.14, 10.24, 13.12], [6.12, 13.59, 8.04], [5.62, 11.57, 4.19], [11.93, 4.31, 10.44], [5.74, 5.44, 8.24]], "Se": [[8.65, 4.33, 8.93], [3.94, 0.53, 4.76], [1.42, 7.48, 4.08], [11.86, 12.68, 4.41], [4.91, 2.69, 7.54], [11.19, 2.06, 4.57], [10.3, 6.79, 3.21], [0.38, 1.14, 5.47], [4.85, 10.99, 7.6], [13.95, 11.92, 6.72], [5.64, 6.25, 1.99], [0.47, 4.52, 10.62], [2.59, 10.74, 2.73], [10.74, 10.41, 7.54], [3.81, 7.31, 9.69], [7.0, 7.48, 11.32], [10.67, 6.99, 9.41], [12.96, 4.85, 4.32], [6.06, 9.92, 1.85], [4.78, 8.79, 4.92], [11.36, 0.94, 9.45], [12.6, 4.14, 7.57], [8.68, 8.12, 0.13], [0.82, 5.67, 0.3], [11.79, 12.99, 12.24], [1.1, 9.74, 11.0], [8.88, 11.91, 0.34], [6.83, 4.9, 5.41], [9.71, 9.92, 11.52], [2.12, 1.71, 8.84], [0.69, 1.07, 10.59], [12.17, 9.82, 0.24], [12.76, 9.5, 4.01], [8.01, 7.72, 7.11], [3.55, 6.08, 6.24], [8.92, 4.63, 12.23], [8.86, 13.55, 7.05], [8.82, 1.11, 11.16], [6.91, 12.11, 10.37], [3.49, 8.22, 13.57], [3.76, 12.56, 11.03], [0.62, 7.34, 8.56], [1.97, 2.78, 13.65], [9.27, 2.7, 1.41], [13.28, 8.43, 7.21], [4.69, 3.71, 10.95], [6.05, 2.48, 2.41], [2.19, 3.63, 3.11], [1.2, 14.15, 2.26], [12.1, 2.95, 13.53], [8.25, 13.96, 3.46], [11.71, 14.2, 1.35], [8.8, 4.17, 6.47], [6.65, 0.66, 12.17], [8.37, 10.72, 5.03], [1.41, 12.64, 8.1], [5.34, 13.36, 1.63], [1.2, 12.69, 13.73], [12.03, 6.47, 12.82], [3.71, 1.21, 13.52]]}}, "density": {"method": "The volume that VASP's r²SCAN+rVV10 gave after the learned potential's quench.", "known_error": "It was about 4% under the measured density in 32 chalcogenide glasses and films.", "g_per_cm3": 5.39}, "thermal_conductivity": {"method": "Calculated by the harmonic theory of Allen and Feldman, in r²SCAN+rVV10 without spin, by our plane-wave PAW DFT code. That relaxed the cell's atoms again at its volume, to 0.003 eV/Å, and found its force constants by perturbation theory, at 420 eV and Γ. They were interpolated to 4×4×4 wavevectors, with the long-ranged forces of the Born charges. A mode's diffusivity sums its couplings to the others by the heat flux, and we gave that sum's delta function a Gaussian's standard deviation of 0.34 meV, which is four spacings of the lower half of the modes. The modes have Bose–Einstein statistics, and the structure is frozen at every temperature. Anharmonicity, the long free paths of sound waves, any electrons' heat and a film's interfaces are left out.", "known_error": "It usually reads low, and it failed its check on changes. For about 35 chalcogenide glasses and films at room temperature, it gave a median of about 0.75 of the measured value, and 0.6 to 1.15 for eight in ten. Most bulk selenides read about 0.7, as did Ge₂Sb₂Te₅, the best-measured film, while one laboratory's films and two Te-rich glasses mostly read high. It followed the changes among bulk Ge–Ga–Se glasses, but among like tellurides it did worse than assuming none. Other temperatures are unchecked, and many such glasses soften or crystallise below 600 K.", "at_300_k_w_per_m_k": 0.155, "along_x_y_and_z_at_300_k_w_per_m_k": [0.158, 0.156, 0.15], "by_temperature_w_per_m_k": {"100 K": 0.141, "150 K": 0.149, "200 K": 0.152, "250 K": 0.154, "300 K": 0.155, "400 K": 0.156, "500 K": 0.156, "600 K": 0.156}}, "dielectric_response": {"method": "Perturbation theory in r²SCAN+rVV10 by our DFT code, on one shifted k-point, with the ions' part from the harmonic modes at Γ. One soft mode can dominate that part in a cell.", "known_error": "These weren't checked against measurements, and defect levels in a quenched cell's gap can inflate them. In 99 chalcogenide cells the electronic constant was a median 6% above that of a method in VASP, and the static one 9%.", "electronic_dielectric_constant": 9.81, "static_dielectric_constant": 25.2, "mean_born_charges_e": {"As": 1.79, "Ge": 2.63, "Pb": 3.37, "Se": -1.63}}, "run_times": ["r²SCAN+rVV10 relaxation, perturbation theory with a field and Allen–Feldman sums in our DFT code (102 atoms): 4,054 s on 16 vCPUs (AMD EPYC)."]}